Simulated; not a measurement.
{"formula": "MgZn7", "space_group": "Fm-3m", "property": "plasma frequency and Fermi velocity", "method": {"name": "r²SCAN", "program": "The DFT code and BoltzTraP2 26.3.1", "known_error": "In our tests on 28 metals, its plasma frequencies missed the measured ones by 13% in the median and were mostly too high, most of all in the magnets Fe and FeSn, at 1.7 and 2.6 times the measured."}, "notes": ["BoltzTraP2 interpolated the bands from 72 irreducible k-points. The sums over the Fermi surface are at 300 K, without spin–orbit coupling. The plasma frequency is Drude's, unscreened. All electrons are taken to have one mean free path λ, which isn't calculated. Correlations that make electrons heavier are left out."], "structure": {"cell": {"a": 7.838}, "sites": [["Mg", "4a", 0, 0, 0], ["Zn", "4b", 0.5, 0.5, 0.5], ["Zn", "24d", 0, 0.25, 0.25]], "relaxed_in": "r²SCAN", "starting_structure": "a calculated one from the Alexandria database"}, "values": {"plasma_frequency_eV": 9.65, "rms_fermi_velocity_1e5_m_per_s": 13.5, "resistivity_times_mean_free_path_1e-16_ohm_m2": 7.59}, "ground_state": {"method": "r²SCAN", "program": "dft", "energy_above_hull_meV_per_atom": 93, "magnetic_order": "none"}, "notes_on_the_results": {"notes": ["On their own k-mesh, these sums have 0.29 states per eV and atom at the Fermi level."]}, "run_times": {"this_property": ["r²SCAN single point with band energies, 2 runs (8 atoms, 7×7×7 k-mesh): 7 s (bands at 35 k-points) and 10 s (bands at 72 k-points) on 4 vCPUs (AMD EPYC).", "r²SCAN single point with band energies (8 atoms, 7×7×7 k-mesh, bands at 320 k-points): 12 s on 16 vCPUs (AMD EPYC).", "BoltzTraP2, band interpolation and Boltzmann transport, 2 runs (8 atoms, 6 bands): 14 s (35 irreducible k-points) and 20 s (72 irreducible k-points) on 4 vCPUs (AMD EPYC).", "Together these used 6.6 vCPU-minutes."]}}